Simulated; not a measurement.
{"material": "LaAl2Ge2", "space_group": "P-3m1 (164)", "method": "Plane-wave PAW DFT in our DFT code, on a perfect, fully ordered crystal, which may really be disordered, or stable only at another pressure or temperature. The main method, r²SCAN, relaxed it at 0 K within its space group, and searched its primitive cell for a lower electronic or magnetic state. Its Fermi surface is in r²SCAN, PBEsol, LAK (the meta-GGA of Lebeda, Aschebrock and Kümmel), HSE06 and r²SCAN with spin–orbit coupling, all from that structure and any moments, with no further search. Spin–orbit coupling is left out unless it's named. The interpolated bands were cut into sheets at a row of energies, for a thermal mean at 295 K, and Chambers's formula was summed over the electrons' semiclassical orbits on them, without magnetic breakdown. Except in any section on phonons, the scattering isn't calculated. Every state is assumed to have either the same mean free path λ or the same relaxation time, whose size then cancels from the weak-field Hall coefficient.", "definitions": "The Hall tensor R is that of E = (R B) × J, and is negative for electrons. Its mean is a third of its trace. The Hall density is 1/|eR|, from that mean, and counts the carriers only for a single round pocket. ρλ is the resistivity times an equal path, and its mean is that of the mean conductivity. The Hall mobility is the size of the mean R over the mean resistivity, so in an anisotropic metal it mixes directions. It's left out where the anisotropy is extreme, or puts it above the mobility for every choice of axes. The ballistic conductance is per area of the named plane. x lies along a, y in the plane of a and b, and z at right angles to both.", "tests": "Our tests, as shares of a Hall tensor's largest component (or of 0.5e-10 m³/C, if that is more), for assumed scattering: in the main method, finer meshes and sheets moved about 4,000 metals' tensors at 0 K by a median 0.3%, about one in 100 by over 10%, and the worst by 56%. Our own sum over the triangles stands in for the orbits where the usual sheets failed, where ρλ differs over tenfold between directions, or where the tensors at 0 and 295 K lie very far apart. In PBEsol, VASP with BoltzTraP2 repeated 131 cells of up to 8 atoms within a median 2.5% for equal paths and 5% for equal times, though a tenth were over about 20% off, and the worst 73%. The finer settings moved the mean transverse magnetoresistance at 100 T nm by a median 0.3% of itself and up to 20%, where it's over 0.001%. HSE06's k-mesh is twice as coarse as the others', and neither it nor the phonons' meshes were tested.", "lab_check": "Our Hall coefficients missed their lab check, which was fixed beforehand for equal paths. In 15 nonmagnetic compounds at room temperature, two of them silicides and none an aluminide, the main method's differed from the measured ones by a median 59%, with one sign wrong, and 5 of 14 elements' signs were wrong too. For equal times the compounds' differed by 57%, with no sign wrong. With the phonons' own scattering they differed by 39%, with no sign wrong, in the 14 that gave a value. Most of the measurements are of films or were read off figures, and three doubtful ones were left out. Other studies of three of our worst misses, which we looked for only afterwards, differ from those used by up to tenfold and lie nearer to ours, so these figures may overstate our errors up to twofold.", "series": ["Crystals in P-3m1 with 2 Al, 2 Ge and 1 X in the primitive cell: Hall coefficients"], "doubts": ["Some of these results are doubtful; see the notes after them."], "with_the_phonons'_scattering": "Its phonons weren't calculated, so its stability is unchecked too.", "Hall_coefficient_at_295_K_for_assumed_scattering_1e-10_m3_C": {"r²SCAN": {"equal_mean_free_paths": {"field along a": -7.57, "field along c": -2.02, "mean": -5.72}, "equal_relaxation_times": {"field along a": -2.33, "field along c": -1.67, "mean": -2.11}}, "PBEsol": {"equal_mean_free_paths": {"field along a": -7.0, "field along c": -1.99, "mean": -5.33}, "equal_relaxation_times": {"field along a": -3.34, "field along c": -1.61, "mean": -2.76}}, "LAK": {"equal_mean_free_paths": {"field along a": -5.36, "field along c": -1.97, "mean": -4.23}, "equal_relaxation_times": {"field along a": -0.542, "field along c": -1.75, "mean": -0.945}}, "HSE06": {"equal_mean_free_paths": {"field along a": -7.24, "field along c": -2.26, "mean": -5.58}, "equal_relaxation_times": {"field along a": -2.32, "field along c": -1.91, "mean": -2.18}}, "r²SCAN with spin–orbit coupling": {"equal_mean_free_paths": {"field along a": -7.58, "field along c": -2.03, "mean": -5.73}, "equal_relaxation_times": {"field along a": -2.33, "field along c": -1.68, "mean": -2.11}}}, "its_mean_for_equal_paths": {"sign": "All 5 methods with a value have it negative, though they share that assumption.", "range_across_methods_1e-10_m3_C": 1.5, "as_percent_of_their_mean_size": 28.0}, "from_that_mean": {"r²SCAN": {"sign": "as of electrons", "Hall_density_1e22_per_cm3": 1.09, "Hall_density_per_atom": 0.246, "Hall_mobility_for_each_nm_of_path_cm2_V_s": 3.11}, "PBEsol": {"sign": "as of electrons", "Hall_density_1e22_per_cm3": 1.17, "Hall_density_per_atom": 0.264, "Hall_mobility_for_each_nm_of_path_cm2_V_s": 2.97}, "LAK": {"sign": "as of electrons", "Hall_density_1e22_per_cm3": 1.48, "Hall_density_per_atom": 0.332, "Hall_mobility_for_each_nm_of_path_cm2_V_s": 2.24}, "HSE06": {"sign": "as of electrons", "Hall_density_1e22_per_cm3": 1.12, "Hall_density_per_atom": 0.252, "Hall_mobility_for_each_nm_of_path_cm2_V_s": 3.0}, "r²SCAN with spin–orbit coupling": {"sign": "as of electrons", "Hall_density_1e22_per_cm3": 1.09, "Hall_density_per_atom": 0.245, "Hall_mobility_for_each_nm_of_path_cm2_V_s": 3.11}}, "by_band_in_r²SCAN_for_equal_paths": {"about": "The bands near the Fermi level, upwards in energy, but for those with next to no part. Two that a screw axis sticks together on a face of the zone count as one.", "bands": [{"percent_of_the_conductivity": 95.8, "part_of_the_mean_Hall_coefficient_1e-10_m3_C": -2.63}, {"percent_of_the_conductivity": 4.2, "part_of_the_mean_Hall_coefficient_1e-10_m3_C": -3.1}]}, "magnetoresistance": {"about": "The rise of the resistivity in a field, in % and to no finer than 0.001, for equal paths. It depends only on the field times the path. A mean is over fields and currents along x, y and z. These values have no lab check.", "transverse_mean": {"r²SCAN": {"100 T nm": 0.82, "1000 T nm": 36.0}, "PBEsol": {"100 T nm": 0.79, "1000 T nm": 37.0}, "LAK": {"100 T nm": 0.75, "1000 T nm": 31.0}, "HSE06": {"100 T nm": 0.93, "1000 T nm": 35.0}, "r²SCAN with spin–orbit coupling": {"100 T nm": 0.82, "1000 T nm": 36.0}}, "longitudinal_mean": {"r²SCAN": {"100 T nm": 0.58, "1000 T nm": 28.0}, "PBEsol": {"100 T nm": 0.55, "1000 T nm": 27.0}, "LAK": {"100 T nm": 0.62, "1000 T nm": 33.0}, "HSE06": {"100 T nm": 0.56, "1000 T nm": 27.0}, "r²SCAN with spin–orbit coupling": {"100 T nm": 0.58, "1000 T nm": 29.0}}, "in_r²SCAN_at_100_T_nm": {"field along x": {"current along x": 0.2, "current along y": 0.24, "current along z": 1.9}, "field along y": {"current along x": 0.24, "current along y": 0.21, "current along z": 1.9}, "field along z": {"current along x": 0.31, "current along y": 0.31, "current along z": 1.3}}}, "Fermi_surface": {"r²SCAN": {"rho_lambda_1e-16_ohm_m2": {"along a": 13.4, "along c": 72.9, "mean": 18.4}, "mean_speed_1e5_m_s": 7.23, "ballistic_conductance_1e15_S_m2": {"(0001)": 0.177, "(10-10)": 0.493, "(11-20)": 0.496, "(10-11)": 0.443}}, "PBEsol": {"rho_lambda_1e-16_ohm_m2": {"along a": 13.3, "along c": 58.1, "mean": 17.9}, "mean_speed_1e5_m_s": 6.86, "ballistic_conductance_1e15_S_m2": {"(0001)": 0.201, "(10-10)": 0.5, "(11-20)": 0.503, "(10-11)": 0.451}}, "LAK": {"rho_lambda_1e-16_ohm_m2": {"along a": 13.6, "along c": 81.3, "mean": 18.9}, "mean_speed_1e5_m_s": 7.28, "ballistic_conductance_1e15_S_m2": {"(0001)": 0.17, "(10-10)": 0.484, "(11-20)": 0.486, "(10-11)": 0.434}}, "HSE06": {"rho_lambda_1e-16_ohm_m2": {"along a": 13.5, "along c": 72.7, "mean": 18.6}, "mean_speed_1e5_m_s": 8.12, "ballistic_conductance_1e15_S_m2": {"(0001)": 0.179, "(10-10)": 0.489, "(11-20)": 0.491, "(10-11)": 0.44}}, "r²SCAN with spin–orbit coupling": {"rho_lambda_1e-16_ohm_m2": {"along a": 13.4, "along c": 73.1, "mean": 18.4}, "mean_speed_1e5_m_s": 7.23, "ballistic_conductance_1e15_S_m2": {"(0001)": 0.177, "(10-10)": 0.493, "(11-20)": 0.495, "(10-11)": 0.443}}}, "at_0_K": {"Hall_coefficient_1e-10_m3_C": {"r²SCAN": {"equal_mean_free_paths": {"field along a": -7.7, "field along c": -1.94, "mean": -5.78}, "equal_relaxation_times": {"field along a": -2.29, "field along c": -1.62, "mean": -2.06}}}, "largest_change_of_a_component_with_finer_meshes_and_sheets_in_r²SCAN": {"equal_mean_free_paths": {"1e-10_m3_C": 0.026, "percent_of_the_largest_component": 0.3}, "equal_relaxation_times": {"1e-10_m3_C": 0.007, "percent_of_the_largest_component": 0.3}}}, "copper_calculated_likewise": {"Hall_coefficient_at_295_K_1e-10_m3_C": {"with_the_phonons'_scattering": {"r²SCAN": -0.399, "PBEsol": -0.389, "RPBE": -0.477}, "equal_mean_free_paths": {"r²SCAN": -0.357, "PBEsol": -0.358, "LAK": -0.35, "HSE06": -0.375}, "equal_relaxation_times": {"r²SCAN": -0.452, "PBEsol": -0.453, "LAK": -0.444, "HSE06": -0.472}}, "transverse_magnetoresistance_at_100_T_nm_percent": {"r²SCAN": 0.027, "PBEsol": 0.027, "LAK": 0.027, "HSE06": 0.028}}, "structure_in_r²SCAN": {"conventional_cell": {"lengths_A": [4.2888, 4.2888, 7.0661], "angles_deg": [90.0, 90.0, 120.0]}, "primitive_vectors_A": [[4.2888, 0.0, 0.0], [-2.1444, 3.7142, 0.0], [0.0, 0.0, 7.0661]], "fractional_sites": [["La", 0.0, 0.0, 0.0], ["Al", 0.3333, 0.6667, 0.3643], ["Al", 0.6667, 0.3333, 0.6357], ["Ge", 0.3333, 0.6667, 0.7272], ["Ge", 0.6667, 0.3333, 0.2728]]}, "notes_on_the_results": {"doubts": ["In r²SCAN its ρλ differs 5.4-fold between directions, so a polycrystal's Hall coefficient can lie far from this mean."]}, "run_times": ["r²SCAN relaxation of the crystal, with a search for lower electronic states, in our DFT code (5 atoms): 44 s on 32 vCPUs (AMD EPYC).", "r²SCAN Fermi sheets at 295 K, with their orbits in a magnetic field, in our DFT code (5 atoms): 36 s on 16 vCPUs (Intel Xeon).", "r²SCAN Fermi sheets at 0 K, with their orbits in a magnetic field, in our DFT code, 2 runs (5 atoms): 11 to 58 s each on 16 vCPUs (Intel Xeon).", "PBEsol Fermi sheets at 295 K, with their orbits in a magnetic field, in our DFT code (5 atoms): 48 s on 16 vCPUs (Intel Xeon).", "LAK Fermi sheets at 295 K, with their orbits in a magnetic field, in our DFT code (5 atoms): 57 s on 16 vCPUs (Intel Xeon).", "HSE06 Fermi sheets at 295 K, with their orbits in a magnetic field, in our DFT code (5 atoms): 32 s on 16 vCPUs (AMD EPYC).", "r²SCAN with spin–orbit coupling Fermi sheets at 295 K, with their orbits in a magnetic field, in our DFT code (5 atoms): 66 s on 16 vCPUs (Intel Xeon)."]}